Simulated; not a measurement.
{"formula": "SrTmNpO6", "space_group": "P-31c", "property": "band gap", "method": {"name": "HSE06, without phonons or spin–orbit coupling, but for the values that name the coupling", "program": "our DFT code", "known_error": "In our three tests on gaps that end in an empty f level, HSE06 without spin–orbit coupling lay 0 to 1.1 eV above the measured optical gap."}, "notes": ["Real 4f levels can lie within the gap, and absorb light below it.", "The remaining notes are on the crystal's structure and ground state.", "Tm is calculated as trivalent, with its 4f electrons held in the core, so their moment and levels are left out. Its PAW file is pslibrary's, regenerated with an added f projector that was set by agreement with VASP.", "Tm's empty 4f level may really lie below the conduction band, and narrow the gap.", "The ground state's values with spin–orbit coupling are our DFT code's without it, plus the changes that VASP finds in r²SCAN, since our DFT code can't add it with our PAW files that hold 4f electrons in the core."], "caution": "The crystal's structure or ground state is in some doubt; see the notes after the results.", "structure": {"cell": {"a": 5.733, "c": 10.077}, "sites": [["Sr", "2b", 0, 0, 0], ["Tm", "2c", "1/3", "2/3", 0.25], ["Np", "2d", "2/3", "1/3", 0.25], ["O", "12i", 0.0255, 0.3812, 0.6434]], "relaxed_in": "r²SCAN", "starting_structure": "a calculated one from the Alexandria database"}, "values": {"band_gap_eV": 3.21, "gap_type": "direct", "valence_top_at": "Γ", "conduction_bottom_at": "Γ", "least_direct_gap_eV": 3.21, "band_gap_with_spin_orbit_eV": 2.85, "least_direct_gap_with_spin_orbit_eV": 2.87}, "ground_state": {"method": "r²SCAN", "program": "our DFT code", "energy_above_hull_meV_per_atom": 93, "band_gap_eV": 1.51, "band_gap_with_spin_orbit_eV": 1.15, "magnetic_order_without_4f_moments": "none"}, "notes_on_the_results": {"notes": ["The gap with spin–orbit coupling is HSE06's, less the 0.36 eV that the coupling takes from the gap in VASP's r²SCAN on this structure. That is only an estimate, and may be too wide, since VASP's band edges weren't searched for. The least direct gap with it is estimated in the same way. The coupling can't be added in our DFT code, since our PAW files with 4f electrons in the core are only scalar-relativistic.", "The remaining notes are on the crystal's structure and ground state.", "The ground state's band edges weren't searched for again with spin–orbit coupling, so its gap with that may be too wide."]}, "run_times": {"this_property": ["Our DFT code, HSE06 single point with band energies (18 atoms, 48 k-points, bands at 3 k-points): 2.3 min on 16 vCPUs (Intel Xeon)."]}}